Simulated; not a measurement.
{"material": "amorphous Hf₆₆Al₂₀La₁₄ oxide", "family": "amorphous high-κ oxides", "design": {"base": "Hf", "second": "La", "second_percent": 14, "third": "Al", "third_percent": 20, "fourth": null, "fourth_percent": 0, "nitrogen": 0}, "nominal_atomic_percent": {"Al": 7.07, "Hf": 23.32, "La": 4.95, "O": 64.66}, "method": "One cell of this glass, which learned potentials quenched from the melt and DFT then relaxed. One cell's values scatter about the glass's. Springs kept the hot anions from pairing. So fast a quench leaves more disorder than a real glass has, and the composition may really crystallise or unmix. VASP then calculated the cells in r²SCAN+rVV10 at one k-point, without spin. A cell counts as relaxed if no force is over 0.15 eV/Å. A learned potential proposes how the ions follow a strain or a field, and directions in which it slides are pinned. That can leave one cell's modulus a fifth too high. The moduli are Voigt's averages, an upper bound. Neighbours are counted within 1.32 times the cation's usual distance to its three nearest anions, and their means are over the cations. The mean bond length averages each kind of bond's median. The formation energy is from the elements' crystals and molecules, whose runs had their own cutoff and k-meshes, with no correction. The electrons' responses are plain r²SCAN's. The spectrum is of independent electrons on a finer mesh, with the empty bands raised by HSE06's shift. Tauc's line is fitted where α is 30,000 to 200,000 per cm, and no gap is given where it ends well below the cells' lowest transitions. The index is at 633 nm, from ε∞ in a finite field, with that spectrum's dispersion.", "check_against_measurements": {"summary": "Against measurements on dense films and bulk glasses of oxides and oxynitrides, this method's mean error, and its root-mean-square error in a change, were: density 1% low and 5% (45 cases); Young's modulus 18% low and 21% (29 cases); index 1% high and 3% (34 cases); dielectric constant κ 3% low and 37% (76 cases); Tauc gap 13% low and 23% (31 cases, and 1 with no value). Over amorphous materials of all sorts, they were 1% high and 2% for 50 bond lengths, and 1% high and 13% for 53 coordination numbers. No formation energy or thermal conductivity was compared.", "properties": {"density": {"bar": "met", "least_change_taken_as_resolved": "12%"}, "Young's modulus": {"bar": "missed, with an error in a change of 21% (23% among films), against a bar of 11% and 64% for predicting no change", "least_change_taken_as_resolved": "26%"}, "refractive index": {"bar": "missed, with an error in a change of 4.1% among films, against a bar of 3.5% and 19% for predicting no change", "least_change_taken_as_resolved": "7%"}, "dielectric constant κ": {"bar": "missed, with an error in a change of 37% (45% among films), against a bar of 15% and 90% for predicting no change", "least_change_taken_as_resolved": "57%"}, "Tauc gap": {"bar": "missed, with an error in a change of 23%, against a bar of 9% and 39% for predicting no change", "least_change_taken_as_resolved": "26%"}, "mean bond length": {"bar": "missed, with an error in a change of 2.7% among films, against a bar of 2% and 22% for predicting no change", "least_change_taken_as_resolved": "4%"}, "mean coordination number": {"bar": "missed, with an error in a change of 13% (15% among films), against a bar of 10% and 69% for predicting no change", "least_change_taken_as_resolved": "17%"}}}, "atoms_in_the_cell": {"Al": 7, "Hf": 23, "La": 5, "O": 64}, "density_g_per_cm3": 7.971, "youngs_modulus_gpa": 132.727, "mean_coordination": 6.2, "mean_bond_length_angstrom": 2.127, "formation_energy_ev_per_atom": -3.649, "static_dielectric_constant": 21.094, "refractive_index": 2.012, "tauc_gap_ev": 5.651, "bulk_modulus_gpa": 125.279, "shear_modulus_gpa": 50.145, "electronic_dielectric_constant": 3.942, "hse06_gap_between_levels_at_gamma_ev": 5.507, "failures": [], "structure_from_the_learned_potential": {"cubic_cell_side_angstrom": 10.799, "positions_angstrom": {"Al": [[9.732, 9.704, 6.206], [1.443, 9.284, 7.173], [3.315, 4.499, 2.865], [8.993, 10.056, 3.524], [1.918, 6.895, 2.024], [5.369, 3.384, 4.762], [4.867, 4.543, 8.459]], "Hf": [[7.145, 8.721, 0.816], [10.79, 4.1, 1.658], [4.405, 9.812, 8.835], [6.615, 1.702, 7.22], [9.468, 0.869, 8.302], [9.755, 7.502, 2.26], [0.153, 9.667, 0.213], [2.958, 3.48, 6.347], [7.102, 1.755, 2.458], [6.225, 0.78, 10.354], [3.876, 9.547, 1.304], [1.317, 9.662, 3.67], [7.302, 5.382, 6.993], [2.371, 1.438, 1.71], [4.869, 6.672, 10.481], [4.039, 6.886, 6.976], [1.761, 7.008, 9.64], [8.48, 4.806, 4.041], [2.955, 3.979, 10.468], [1.749, 1.409, 8.541], [4.545, 7.289, 3.875], [10.338, 4.308, 9.123], [6.618, 8.82, 5.914]], "La": [[9.201, 7.704, 8.684], [0.019, 1.986, 5.08], [0.421, 6.284, 5.46], [4.162, 0.336, 4.95], [7.452, 4.461, 0.205]], "O": [[1.059, 4.695, 10.59], [9.602, 3.529, 0.007], [0.296, 6.096, 8.556], [9.041, 4.96, 6.057], [8.651, 0.96, 3.358], [4.006, 0.264, 2.524], [5.696, 6.903, 5.54], [3.334, 3.278, 1.59], [2.243, 2.02, 10.448], [6.403, 3.713, 8.003], [8.361, 9.369, 5.088], [0.606, 2.27, 1.902], [8.632, 1.734, 6.634], [0.632, 8.717, 9.309], [3.269, 5.758, 8.991], [10.191, 3.883, 3.682], [10.376, 9.647, 2.29], [0.061, 2.599, 8.198], [6.364, 2.406, 0.637], [4.944, 8.738, 7.262], [3.624, 3.628, 4.366], [2.17, 9.502, 5.456], [5.356, 9.122, 4.306], [6.243, 0.026, 6.176], [3.097, 6.771, 5.147], [10.721, 8.303, 6.635], [6.903, 10.739, 1.306], [5.242, 0.86, 8.514], [3.052, 6.206, 0.657], [2.236, 1.649, 6.51], [1.877, 10.228, 1.197], [8.098, 8.664, 2.608], [7.705, 1.393, 9.114], [4.665, 5.6, 2.852], [0.68, 7.56, 3.385], [8.75, 9.877, 7.737], [3.193, 3.238, 8.486], [0.257, 0.055, 7.153], [0.778, 7.534, 0.784], [10.797, 0.49, 9.862], [4.353, 4.884, 6.763], [4.975, 4.547, 10.327], [2.566, 10.385, 8.253], [6.322, 9.446, 9.853], [4.946, 2.382, 6.172], [5.617, 6.273, 8.468], [10.482, 10.352, 4.674], [9.129, 8.611, 0.17], [3.627, 8.342, 10.118], [1.827, 0.844, 3.676], [6.745, 4.389, 5.146], [5.73, 1.988, 3.773], [1.194, 4.158, 5.929], [2.354, 7.767, 7.687], [7.661, 3.699, 2.521], [9.139, 6.647, 4.0], [5.268, 8.102, 1.488], [6.873, 6.762, 0.114], [2.947, 8.253, 2.725], [7.72, 7.361, 7.002], [8.554, 5.202, 8.769], [4.273, 0.119, 10.693], [1.666, 5.197, 2.625], [9.401, 5.665, 1.556]]}}, "structure_relaxed_by_dft": {"cubic_cell_side_angstrom": 10.78, "positions_angstrom": {"Al": [[9.711, 9.681, 6.201], [1.431, 9.265, 7.174], [3.307, 4.477, 2.864], [8.987, 10.047, 3.518], [1.909, 6.87, 2.006], [5.333, 3.381, 4.754], [4.837, 4.528, 8.459]], "Hf": [[7.132, 8.724, 0.821], [10.749, 4.079, 1.651], [4.385, 9.804, 8.818], [6.593, 1.702, 7.212], [9.437, 0.871, 8.289], [9.734, 7.489, 2.223], [0.158, 9.656, 0.201], [2.958, 3.474, 6.365], [7.105, 1.772, 2.45], [6.185, 0.794, 10.351], [3.863, 9.506, 1.295], [1.322, 9.637, 3.65], [7.24, 5.382, 6.99], [2.392, 1.425, 1.689], [4.874, 6.671, 10.468], [4.03, 6.873, 6.965], [1.76, 7.002, 9.616], [8.46, 4.775, 4.082], [2.949, 3.983, 10.467], [1.732, 1.404, 8.536], [4.539, 7.268, 3.873], [10.325, 4.293, 9.091], [6.606, 8.807, 5.909]], "La": [[9.183, 7.665, 8.678], [0.041, 1.966, 5.066], [0.408, 6.257, 5.44], [4.132, 0.333, 4.957], [7.452, 4.454, 0.171]], "O": [[1.051, 4.681, 10.565], [9.593, 3.477, 10.764], [0.302, 6.083, 8.532], [9.017, 4.976, 6.064], [8.656, 0.978, 3.362], [3.987, 0.228, 2.539], [5.694, 6.874, 5.54], [3.351, 3.265, 1.589], [2.243, 2.021, 10.426], [6.383, 3.7, 8.018], [8.341, 9.369, 5.079], [0.629, 2.264, 1.894], [8.61, 1.734, 6.623], [0.635, 8.716, 9.267], [3.275, 5.757, 8.959], [10.207, 3.912, 3.702], [10.368, 9.633, 2.283], [0.053, 2.585, 8.168], [6.332, 2.425, 0.646], [4.933, 8.722, 7.255], [3.582, 3.609, 4.37], [2.17, 9.496, 5.453], [5.341, 9.098, 4.307], [6.224, 0.019, 6.189], [3.081, 6.751, 5.141], [10.699, 8.275, 6.623], [6.919, 10.745, 1.3], [5.207, 0.866, 8.501], [3.044, 6.183, 0.648], [2.223, 1.644, 6.501], [1.875, 10.199, 1.192], [8.082, 8.674, 2.601], [7.674, 1.372, 9.103], [4.674, 5.562, 2.867], [0.669, 7.526, 3.355], [8.723, 9.85, 7.731], [3.217, 3.249, 8.485], [0.234, 0.044, 7.132], [0.807, 7.555, 0.758], [0.021, 0.502, 9.829], [4.378, 4.87, 6.742], [4.967, 4.56, 10.323], [2.543, 10.368, 8.241], [6.261, 9.437, 9.862], [4.925, 2.371, 6.161], [5.619, 6.26, 8.448], [10.471, 10.307, 4.662], [9.111, 8.625, 0.16], [3.62, 8.338, 10.116], [1.825, 0.833, 3.662], [6.718, 4.358, 5.155], [5.716, 2.011, 3.749], [1.194, 4.178, 5.984], [2.358, 7.763, 7.683], [7.757, 3.685, 2.488], [9.07, 6.616, 3.931], [5.266, 8.065, 1.505], [6.883, 6.767, 0.098], [2.941, 8.211, 2.722], [7.7, 7.352, 6.991], [8.536, 5.186, 8.759], [4.234, 0.145, 10.691], [1.665, 5.172, 2.599], [9.452, 5.695, 1.419]]}}, "run_times": ["melt and quench on the learned potential PET-MAD-S 1.6 (with VASP's single points, to correct its pressure), 6 runs (99 to 102 atoms): 3,931 to 10,403 s each on 4 vCPUs (AMD EPYC, Intel Xeon).", "r²SCAN+rVV10 relaxation in VASP, 6 runs (99 to 102 atoms): 362 to 1,245 s each on 16 vCPUs (AMD EPYC, Intel Xeon).", "r²SCAN response to a field in VASP, 4 runs (99 to 102 atoms): 2,077 to 2,662 s each on 16 vCPUs (AMD EPYC, Intel Xeon).", "r²SCAN+rVV10 force constants in VASP, 4 runs (99 to 102 atoms): 774 to 1,088 s each on 16 vCPUs (AMD EPYC, Intel Xeon).", "r²SCAN+rVV10 elastic constants in VASP, 6 runs (99 to 102 atoms): 927 to 2,725 s each on 16 vCPUs (AMD EPYC, Intel Xeon).", "HSE06 levels in VASP, 4 runs (99 to 102 atoms): 178 to 327 s each on 16 vCPUs (AMD EPYC, Intel Xeon).", "r²SCAN optical spectrum in VASP, 4 runs (99 to 102 atoms): 744 to 1,043 s each on 16 vCPUs (AMD EPYC, Intel Xeon)."]}